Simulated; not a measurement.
{"series": "Ions by the loss of X from AlX2, in the gas", "what_changes": "the ligand X", "about": "These values are gathered from the members' own records, and the series may have further members that aren't given here. A pair of members is compared in the methods that have both. The methods disagree on it if two put it in opposite orders, each by more than any stated margin, and it's otherwise too close to tell if one is within that margin. Signs are counted likewise. A percentage is null where the mean size is within the margin. Agreement between methods doesn't show that they're right.", "quantities": [{"quantity": "the threshold at 0 K of dissociative attachment, with the electron on what is lost, in eV", "methods_and_checks": ["A threshold is the least energy that an electron has to bring for the parts at rest, with no barrier or resonance calculated, and a negative one means that the step gives out energy. Single points in PySCF, in a triple-zeta basis with diffuse functions (quadruple zeta for CCSD(T)), on ωB97X-D3(BJ) structures, with a shared spin–orbit shift and, unless the value is vertical, zero-point energy. A member may never have been made. Each ion has the lowest form that any start reached. Other isomers weren't searched for, and may lie lower. Thresholds of attachment aren't checked against measurements."], "members": [{"member": "e⁻ + Al(allyl)2 → Al(allyl) + allyl⁻ (X = allyl, allyl)", "ωB97M-V": 0.56, "PBE0-D3(BJ)": 0.85, "r²SCAN-D4": 0.92, "B2GP-PLYP-D3(BJ)": 0.7, "CCSD(T)": 0.69}, {"member": "e⁻ + AlH2 → AlH + H⁻ (X = H)", "ωB97M-V": 1.16, "PBE0-D3(BJ)": 1.52, "r²SCAN-D4": 1.63, "B2GP-PLYP-D3(BJ)": 1.54, "CCSD(T)": 1.31}, {"member": "e⁻ + AlMe2 → AlMe + CH3⁻ (X = Me)", "ωB97M-V": 1.72, "PBE0-D3(BJ)": 2.05, "r²SCAN-D4": 2.13, "B2GP-PLYP-D3(BJ)": 1.9, "CCSD(T)": 1.76}, {"member": "e⁻ + AlEt2 → AlEt + C2H5⁻ (X = Et)", "ωB97M-V": 1.79, "PBE0-D3(BJ)": 2.13, "r²SCAN-D4": 2.19, "B2GP-PLYP-D3(BJ)": 1.98, "CCSD(T)": 1.85}, {"member": "e⁻ + Al(iPr)2 → Al(iPr) + iPr⁻ (X = iPr, isopropyl)", "ωB97M-V": 1.63, "PBE0-D3(BJ)": 1.91, "r²SCAN-D4": 1.95, "B2GP-PLYP-D3(BJ)": 1.79, "CCSD(T)": 1.68}, {"member": "e⁻ + Al(iBu)2 → Al(iBu) + iBu⁻ (X = iBu, isobutyl)", "ωB97M-V": 1.62, "PBE0-D3(BJ)": 1.93, "r²SCAN-D4": 1.98, "B2GP-PLYP-D3(BJ)": 1.79, "CCSD(T)": 1.66}, {"member": "e⁻ + Al(tBu)2 → Al(tBu) + tBu⁻ (X = tBu, tert-butyl)", "ωB97M-V": 1.37, "PBE0-D3(BJ)": 1.58, "r²SCAN-D4": 1.61, "B2GP-PLYP-D3(BJ)": 1.47, "CCSD(T)": 1.38}, {"member": "e⁻ + Al(CF3)2 → Al(CF3) + CF3⁻ (X = CF3, trifluoromethyl)", "ωB97M-V": -0.31, "PBE0-D3(BJ)": 0.14, "r²SCAN-D4": 0.25, "B2GP-PLYP-D3(BJ)": -0.08, "CCSD(T)": -0.21}, {"member": "e⁻ + Al(vinyl)2 → Al(vinyl) + C2H3⁻ (X = vinyl, vinyl)", "ωB97M-V": 1.4, "PBE0-D3(BJ)": 1.79, "r²SCAN-D4": 1.88, "B2GP-PLYP-D3(BJ)": 1.69, "CCSD(T)": 1.54}, {"member": "e⁻ + Al(SiH3)2 → Al(SiH3) + SiH3⁻ (X = SiH3, silyl)", "ωB97M-V": 0.1, "PBE0-D3(BJ)": 0.5, "r²SCAN-D4": 0.6, "B2GP-PLYP-D3(BJ)": 0.44, "CCSD(T)": 0.25}, {"member": "e⁻ + AlF2 → AlF + F⁻ (X = F)", "ωB97M-V": 0.97, "PBE0-D3(BJ)": 1.28, "r²SCAN-D4": 1.51, "B2GP-PLYP-D3(BJ)": 1.2, "CCSD(T)": 1.19}, {"member": "e⁻ + AlCl2 → AlCl + Cl⁻ (X = Cl)", "ωB97M-V": -0.74, "PBE0-D3(BJ)": -0.41, "r²SCAN-D4": -0.24, "B2GP-PLYP-D3(BJ)": -0.52, "CCSD(T)": -0.57}, {"member": "e⁻ + AlBr2 → AlBr + Br⁻ (X = Br)", "ωB97M-V": -1.1, "PBE0-D3(BJ)": -0.77, "r²SCAN-D4": -0.61, "B2GP-PLYP-D3(BJ)": -0.87, "CCSD(T)": -0.96}, {"member": "e⁻ + AlI2 → AlI + I⁻ (X = I)", "ωB97M-V": -1.48, "PBE0-D3(BJ)": -1.12, "r²SCAN-D4": -1.01, "B2GP-PLYP-D3(BJ)": -1.21, "CCSD(T)": -1.36}, {"member": "e⁻ + Al(NCO)2 → Al(NCO) + NCO⁻ (X = NCO, isocyanato)", "ωB97M-V": -0.47, "PBE0-D3(BJ)": -0.09, "r²SCAN-D4": 0.11, "B2GP-PLYP-D3(BJ)": -0.23, "CCSD(T)": -0.38}, {"member": "e⁻ + Al(NH2)2 → Al(NH2) + NH2⁻ (X = NH2, amido)", "ωB97M-V": 1.8, "PBE0-D3(BJ)": 2.13, "r²SCAN-D4": 2.25, "B2GP-PLYP-D3(BJ)": 2.02, "CCSD(T)": 1.9}, {"member": "e⁻ + Al(NMe2)2 → Al(NMe2) + NMe2⁻ (X = NMe2, dimethylamido)", "ωB97M-V": 1.33, "PBE0-D3(BJ)": 1.57, "r²SCAN-D4": 1.66, "B2GP-PLYP-D3(BJ)": 1.55, "CCSD(T)": 1.5}, {"member": "e⁻ + Al(NEtMe)2 → Al(NEtMe) + NEtMe⁻ (X = NEtMe, ethylmethylamido)", "ωB97M-V": 1.22, "PBE0-D3(BJ)": 1.46, "r²SCAN-D4": 1.53, "B2GP-PLYP-D3(BJ)": 1.44, "CCSD(T)": 1.4}, {"member": "e⁻ + Al(NEt2)2 → Al(NEt2) + NEt2⁻ (X = NEt2, diethylamido)", "ωB97M-V": 1.11, "PBE0-D3(BJ)": 1.35, "r²SCAN-D4": 1.42, "B2GP-PLYP-D3(BJ)": 1.32}, {"member": "e⁻ + Al(OH)2 → Al(OH) + OH⁻ (X = OH, hydroxo)", "ωB97M-V": 1.46, "PBE0-D3(BJ)": 1.78, "r²SCAN-D4": 1.96, "B2GP-PLYP-D3(BJ)": 1.65, "CCSD(T)": 1.58}, {"member": "e⁻ + Al(OMe)2 → Al(OMe) + OCH3⁻ (X = OMe, methoxo)", "ωB97M-V": 1.01, "PBE0-D3(BJ)": 1.26, "r²SCAN-D4": 1.4, "B2GP-PLYP-D3(BJ)": 1.27, "CCSD(T)": 1.19}, {"member": "e⁻ + Al(OEt)2 → Al(OEt) + OEt⁻ (X = OEt, ethoxo)", "ωB97M-V": 0.9, "PBE0-D3(BJ)": 1.15, "r²SCAN-D4": 1.27, "B2GP-PLYP-D3(BJ)": 1.14, "CCSD(T)": 1.08}, {"member": "e⁻ + Al(OiPr)2 → Al(OiPr) + OiPr⁻ (X = OiPr, isopropoxo)", "ωB97M-V": 0.85, "PBE0-D3(BJ)": 1.1, "r²SCAN-D4": 1.22, "B2GP-PLYP-D3(BJ)": 1.08, "CCSD(T)": 1.01}, {"member": "e⁻ + Al(SH)2 → Al(SH) + SH⁻ (X = SH, sulfanyl)", "ωB97M-V": -0.14, "PBE0-D3(BJ)": 0.23, "r²SCAN-D4": 0.36, "B2GP-PLYP-D3(BJ)": 0.11, "CCSD(T)": -0.01}, {"member": "e⁻ + Al(O2CH)2 → Al(O2CH) + O2CH⁻ (X = O2CH, formato)", "ωB97M-V": 0.21, "PBE0-D3(BJ)": 0.5, "r²SCAN-D4": 0.73, "B2GP-PLYP-D3(BJ)": 0.42, "CCSD(T)": 0.41}, {"member": "e⁻ + Al(OAc)2 → Al(OAc) + OAc⁻ (X = OAc, acetato)", "ωB97M-V": 0.49, "PBE0-D3(BJ)": 0.79, "r²SCAN-D4": 1.02, "B2GP-PLYP-D3(BJ)": 0.7, "CCSD(T)": 0.67}, {"member": "e⁻ + Al(acac)2 → Al(acac) + acac⁻ (X = acac, acetylacetonato)", "ωB97M-V": 1.89, "PBE0-D3(BJ)": 2.09, "r²SCAN-D4": 2.42, "B2GP-PLYP-D3(BJ)": 1.99}], "agreement": {"margin": 0.05, "all methods": {"on_each_member's_sign": {"agree": 24, "disagree": 3}, "on_each_pair's_order": {"agree": 328, "disagree": 5, "too_close_to_tell": 18}}, "PBE0-D3(BJ) against ωB97M-V": {"on_each_member's_sign": {"agree": 25, "disagree": 2}, "on_each_pair's_order": {"agree": 337, "disagree": 1, "too_close_to_tell": 13}, "mean_difference": 0.309, "mean_absolute_difference_as_percent_of_the_mean_size": 29.0, "mean_absolute_difference_in_changes_between_members_as_percent_of_their_mean_size": 6.7}, "r²SCAN-D4 against ωB97M-V": {"on_each_member's_sign": {"agree": 24, "disagree": 3}, "on_each_pair's_order": {"agree": 335, "disagree": 3, "too_close_to_tell": 13}, "mean_difference": 0.437, "mean_absolute_difference_as_percent_of_the_mean_size": 40.9, "mean_absolute_difference_in_changes_between_members_as_percent_of_their_mean_size": 9.9}, "B2GP-PLYP-D3(BJ) against ωB97M-V": {"on_each_member's_sign": {"agree": 26, "disagree": 1}, "on_each_pair's_order": {"agree": 334, "disagree": 2, "too_close_to_tell": 15}, "mean_difference": 0.22, "mean_absolute_difference_as_percent_of_the_mean_size": 20.6, "mean_absolute_difference_in_changes_between_members_as_percent_of_their_mean_size": 6.2}, "CCSD(T) against ωB97M-V": {"on_each_member's_sign": {"agree": 24, "disagree": 0, "too_close_to_tell": 1}, "on_each_pair's_order": {"agree": 290, "disagree": 0, "too_close_to_tell": 10}, "mean_difference": 0.128, "mean_absolute_difference_as_percent_of_the_mean_size": 12.4, "mean_absolute_difference_in_changes_between_members_as_percent_of_their_mean_size": 5.9}}}, {"quantity": "the threshold at 0 K of dissociative ionisation, in eV", "methods_and_checks": ["A threshold is the least energy that an electron has to bring for the parts at rest, with no barrier or resonance calculated, and a negative one means that the step gives out energy. Single points in PySCF, in a triple-zeta basis with diffuse functions (quadruple zeta for CCSD(T)), on ωB97X-D3(BJ) structures, with a shared spin–orbit shift and, unless the value is vertical, zero-point energy. A member may never have been made. Each ion has the lowest form that any start reached. Other isomers weren't searched for, and may lie lower. The check that follows covers only the members that are marked as within it. On 16 measured thresholds of dissociative ionisation (of halomethanes, three hydrides and three carbonyls), ωB97M-V is off by a mean of 0.25 eV (2.1%), which passes the limit of 3% that was set beforehand, as do its trends."], "members": [{"member": "e⁻ + Al(allyl)2 → Al(allyl)⁺ (rearranged) + allyl + 2 e⁻ (X = allyl, allyl)", "note": "Al(allyl)⁺ has 2 stretched or broken Al–C bonds (2.87, 3.54 Å). So this value isn't comparable with an intact ion's.", "ωB97M-V": 8.56, "PBE0-D3(BJ)": 8.77, "r²SCAN-D4": 8.82, "B2GP-PLYP-D3(BJ)": 8.68, "CCSD(T)": 8.84}, {"member": "e⁻ + AlH2 → AlH⁺ + H + 2 e⁻ (X = H)", "ωB97M-V": 10.12, "PBE0-D3(BJ)": 10.23, "r²SCAN-D4": 10.32, "B2GP-PLYP-D3(BJ)": 10.15, "CCSD(T)": 10.32}, {"member": "e⁻ + AlMe2 → AlMe⁺ + CH3 + 2 e⁻ (X = Me)", "ωB97M-V": 9.5, "PBE0-D3(BJ)": 9.62, "r²SCAN-D4": 9.56, "B2GP-PLYP-D3(BJ)": 9.53, "CCSD(T)": 9.66}, {"member": "e⁻ + AlEt2 → AlEt⁺ + C2H5 + 2 e⁻ (X = Et)", "ωB97M-V": 8.97, "PBE0-D3(BJ)": 9.07, "r²SCAN-D4": 9.01, "B2GP-PLYP-D3(BJ)": 9.03, "CCSD(T)": 9.19}, {"member": "e⁻ + Al(iPr)2 → Al(iPr)⁺ + iPr + 2 e⁻ (X = iPr, isopropyl)", "ωB97M-V": 8.48, "PBE0-D3(BJ)": 8.55, "r²SCAN-D4": 8.52, "B2GP-PLYP-D3(BJ)": 8.57, "CCSD(T)": 8.77}, {"member": "e⁻ + Al(iBu)2 → Al(iBu)⁺ + iBu + 2 e⁻ (X = iBu, isobutyl)", "ωB97M-V": 8.83, "PBE0-D3(BJ)": 8.88, "r²SCAN-D4": 8.84, "B2GP-PLYP-D3(BJ)": 8.9, "CCSD(T)": 9.07}, {"member": "e⁻ + Al(tBu)2 → Al(tBu)⁺ + tBu + 2 e⁻ (X = tBu, tert-butyl)", "ωB97M-V": 8.14, "PBE0-D3(BJ)": 8.17, "r²SCAN-D4": 8.15, "B2GP-PLYP-D3(BJ)": 8.25, "CCSD(T)": 8.48}, {"member": "e⁻ + Al(CF3)2 → Al(CF3)⁺ + CF3 + 2 e⁻ (X = CF3, trifluoromethyl)", "ωB97M-V": 10.15, "PBE0-D3(BJ)": 10.12, "r²SCAN-D4": 10.16, "B2GP-PLYP-D3(BJ)": 10.21, "CCSD(T)": 10.37}, {"member": "e⁻ + Al(vinyl)2 → Al(vinyl)⁺ + C2H3 + 2 e⁻ (X = vinyl, vinyl)", "ωB97M-V": 9.91, "PBE0-D3(BJ)": 10.01, "r²SCAN-D4": 9.93, "B2GP-PLYP-D3(BJ)": 10.02, "CCSD(T)": 10.12}, {"member": "e⁻ + Al(SiH3)2 → Al(SiH3)⁺ + SiH3 + 2 e⁻ (X = SiH3, silyl)", "ωB97M-V": 8.88, "PBE0-D3(BJ)": 9.11, "r²SCAN-D4": 9.1, "B2GP-PLYP-D3(BJ)": 8.95, "CCSD(T)": 9.08}, {"member": "e⁻ + AlF2 → AlF⁺ + F + 2 e⁻ (X = F)", "ωB97M-V": 14.06, "PBE0-D3(BJ)": 14.09, "r²SCAN-D4": 14.21, "B2GP-PLYP-D3(BJ)": 14.12, "CCSD(T)": 14.2}, {"member": "e⁻ + AlCl2 → AlCl⁺ + Cl + 2 e⁻ (X = Cl)", "ωB97M-V": 12.13, "PBE0-D3(BJ)": 12.24, "r²SCAN-D4": 12.31, "B2GP-PLYP-D3(BJ)": 12.13, "CCSD(T)": 12.2}, {"member": "e⁻ + AlBr2 → AlBr⁺ + Br + 2 e⁻ (X = Br)", "ωB97M-V": 11.23, "PBE0-D3(BJ)": 11.44, "r²SCAN-D4": 11.52, "B2GP-PLYP-D3(BJ)": 11.31, "CCSD(T)": 11.36}, {"member": "e⁻ + AlI2 → AlI⁺ + I + 2 e⁻ (X = I)", "ωB97M-V": 10.21, "PBE0-D3(BJ)": 10.47, "r²SCAN-D4": 10.49, "B2GP-PLYP-D3(BJ)": 10.32, "CCSD(T)": 10.31}, {"member": "e⁻ + Al(NCO)2 → Al(NCO)⁺ + NCO + 2 e⁻ (X = NCO, isocyanato)", "ωB97M-V": 12.21, "PBE0-D3(BJ)": 12.34, "r²SCAN-D4": 12.3, "B2GP-PLYP-D3(BJ)": 12.38, "CCSD(T)": 12.34}, {"member": "e⁻ + Al(NH2)2 → Al(NH2)⁺ + NH2 + 2 e⁻ (X = NH2, amido)", "ωB97M-V": 10.95, "PBE0-D3(BJ)": 11.01, "r²SCAN-D4": 10.98, "B2GP-PLYP-D3(BJ)": 11.0, "CCSD(T)": 11.1}, {"member": "e⁻ + Al(NMe2)2 → Al(NMe2)⁺ + NMe2 + 2 e⁻ (X = NMe2, dimethylamido)", "note": "ωB97M-V is 0.42 eV from CCSD(T) for this value, so the main value is unsure.", "ωB97M-V": 9.5, "PBE0-D3(BJ)": 9.67, "r²SCAN-D4": 9.77, "B2GP-PLYP-D3(BJ)": 9.8, "CCSD(T)": 9.92}, {"member": "e⁻ + Al(NEtMe)2 → Al(NEtMe)⁺ + NEtMe + 2 e⁻ (X = NEtMe, ethylmethylamido)", "note": "ωB97M-V is 0.45 eV from CCSD(T) for this value, so the main value is unsure.", "ωB97M-V": 9.4, "PBE0-D3(BJ)": 9.55, "r²SCAN-D4": 9.65, "B2GP-PLYP-D3(BJ)": 9.72, "CCSD(T)": 9.85}, {"member": "e⁻ + Al(NEt2)2 → Al(NEt2)⁺ + NEt2 + 2 e⁻ (X = NEt2, diethylamido)", "ωB97M-V": 9.44, "PBE0-D3(BJ)": 9.4, "r²SCAN-D4": 9.36, "B2GP-PLYP-D3(BJ)": 9.55}, {"member": "e⁻ + Al(OH)2 → Al(OH)⁺ + OH + 2 e⁻ (X = OH, hydroxo)", "ωB97M-V": 12.23, "PBE0-D3(BJ)": 12.25, "r²SCAN-D4": 12.29, "B2GP-PLYP-D3(BJ)": 12.25, "CCSD(T)": 12.33}, {"member": "e⁻ + Al(OMe)2 → Al(OMe)⁺ + OCH3 + 2 e⁻ (X = OMe, methoxo)", "ωB97M-V": 11.31, "PBE0-D3(BJ)": 11.31, "r²SCAN-D4": 11.29, "B2GP-PLYP-D3(BJ)": 11.39, "CCSD(T)": 11.48}, {"member": "e⁻ + Al(OEt)2 → Al(OEt)⁺ + OEt + 2 e⁻ (X = OEt, ethoxo)", "note": "OEt keeps 1 imaginary mode, of up to 64i cm⁻¹, which pushing the atoms that way didn't remove.", "ωB97M-V": 11.19, "PBE0-D3(BJ)": 11.18, "r²SCAN-D4": 11.16, "B2GP-PLYP-D3(BJ)": 11.27, "CCSD(T)": 11.38}, {"member": "e⁻ + Al(OiPr)2 → Al(OiPr)⁺ + OiPr + 2 e⁻ (X = OiPr, isopropoxo)", "ωB97M-V": 11.24, "PBE0-D3(BJ)": 11.21, "r²SCAN-D4": 11.2, "B2GP-PLYP-D3(BJ)": 11.31, "CCSD(T)": 11.42}, {"member": "e⁻ + Al(SH)2 → Al(SH)⁺ + SH + 2 e⁻ (X = SH, sulfanyl)", "ωB97M-V": 10.69, "PBE0-D3(BJ)": 10.86, "r²SCAN-D4": 10.89, "B2GP-PLYP-D3(BJ)": 10.74, "CCSD(T)": 10.84}, {"member": "e⁻ + Al(O2CH)2 → Al(O2CH)⁺ + O2CH + 2 e⁻ (X = O2CH, formato)", "ωB97M-V": 12.07, "PBE0-D3(BJ)": 12.02, "r²SCAN-D4": 11.96, "B2GP-PLYP-D3(BJ)": 12.23, "CCSD(T)": 12.29}, {"member": "e⁻ + Al(OAc)2 → Al(OAc)⁺ + OAc + 2 e⁻ (X = OAc, acetato)", "ωB97M-V": 11.71, "PBE0-D3(BJ)": 11.6, "r²SCAN-D4": 11.51, "B2GP-PLYP-D3(BJ)": 11.69, "CCSD(T)": 11.87}, {"member": "e⁻ + Al(acac)2 → Al(acac)⁺ + acac + 2 e⁻ (X = acac, acetylacetonato)", "ωB97M-V": 11.5, "PBE0-D3(BJ)": 11.45, "r²SCAN-D4": 11.64, "B2GP-PLYP-D3(BJ)": 11.49}], "agreement": {"margin": 0.05, "all methods": {"on_each_member's_sign": {"agree": 27, "disagree": 0}, "on_each_pair's_order": {"agree": 328, "disagree": 8, "too_close_to_tell": 15}}, "PBE0-D3(BJ) against ωB97M-V": {"on_each_member's_sign": {"agree": 27, "disagree": 0}, "on_each_pair's_order": {"agree": 339, "disagree": 1, "too_close_to_tell": 11}, "mean_difference": 0.0744, "mean_absolute_difference_as_percent_of_the_mean_size": 0.9, "mean_absolute_difference_in_changes_between_members_as_percent_of_their_mean_size": 6.8}, "r²SCAN-D4 against ωB97M-V": {"on_each_member's_sign": {"agree": 27, "disagree": 0}, "on_each_pair's_order": {"agree": 335, "disagree": 4, "too_close_to_tell": 12}, "mean_difference": 0.0863, "mean_absolute_difference_as_percent_of_the_mean_size": 1.2, "mean_absolute_difference_in_changes_between_members_as_percent_of_their_mean_size": 9.1}, "B2GP-PLYP-D3(BJ) against ωB97M-V": {"on_each_member's_sign": {"agree": 27, "disagree": 0}, "on_each_pair's_order": {"agree": 339, "disagree": 2, "too_close_to_tell": 10}, "mean_difference": 0.0881, "mean_absolute_difference_as_percent_of_the_mean_size": 0.9, "mean_absolute_difference_in_changes_between_members_as_percent_of_their_mean_size": 4.8}, "CCSD(T) against ωB97M-V": {"on_each_member's_sign": {"agree": 25, "disagree": 0}, "on_each_pair's_order": {"agree": 287, "disagree": 3, "too_close_to_tell": 10}, "mean_difference": 0.205, "mean_absolute_difference_as_percent_of_the_mean_size": 2.0, "mean_absolute_difference_in_changes_between_members_as_percent_of_their_mean_size": 5.9}}}, {"quantity": "the threshold at 0 K of dissociative attachment, with the electron on what remains, in eV", "methods_and_checks": ["A threshold is the least energy that an electron has to bring for the parts at rest, with no barrier or resonance calculated, and a negative one means that the step gives out energy. Single points in PySCF, in a triple-zeta basis with diffuse functions (quadruple zeta for CCSD(T)), on ωB97X-D3(BJ) structures, with a shared spin–orbit shift and, unless the value is vertical, zero-point energy. A member may never have been made. Each ion has the lowest form that any start reached. Other isomers weren't searched for, and may lie lower. Thresholds of attachment aren't checked against measurements."], "members": [{"member": "e⁻ + AlH2 → AlH⁻ + H (X = H)", "ωB97M-V": 1.87, "PBE0-D3(BJ)": 1.78, "r²SCAN-D4": 1.89, "B2GP-PLYP-D3(BJ)": 1.93, "CCSD(T)": 1.82}, {"member": "e⁻ + Al(CF3)2 → Al(CF3)⁻ + CF3 (X = CF3, trifluoromethyl)", "ωB97M-V": 1.02, "PBE0-D3(BJ)": 0.87, "r²SCAN-D4": 0.88, "B2GP-PLYP-D3(BJ)": 0.96, "CCSD(T)": 0.88}, {"member": "e⁻ + Al(vinyl)2 → Al(vinyl)⁻ + C2H3 (X = vinyl, vinyl)", "ωB97M-V": 2.11, "PBE0-D3(BJ)": 2.04, "r²SCAN-D4": 1.93, "B2GP-PLYP-D3(BJ)": 2.22, "CCSD(T)": 2.07}, {"member": "e⁻ + Al(SiH3)2 → Al(SiH3)⁻ + SiH3 (X = SiH3, silyl)", "ωB97M-V": 0.98, "PBE0-D3(BJ)": 0.99, "r²SCAN-D4": 0.93, "B2GP-PLYP-D3(BJ)": 1.06, "CCSD(T)": 0.92}, {"member": "e⁻ + AlCl2 → AlCl⁻ + Cl (X = Cl)", "ωB97M-V": 2.83, "PBE0-D3(BJ)": 2.84, "r²SCAN-D4": 3.01, "B2GP-PLYP-D3(BJ)": 2.9, "CCSD(T)": 2.81}, {"member": "e⁻ + AlBr2 → AlBr⁻ + Br (X = Br)", "ωB97M-V": 2.0, "PBE0-D3(BJ)": 2.1, "r²SCAN-D4": 2.27, "B2GP-PLYP-D3(BJ)": 2.14, "CCSD(T)": 2.02}, {"member": "e⁻ + AlI2 → AlI⁻ + I (X = I)", "ωB97M-V": 1.1, "PBE0-D3(BJ)": 1.25, "r²SCAN-D4": 1.35, "B2GP-PLYP-D3(BJ)": 1.28, "CCSD(T)": 1.1}, {"member": "e⁻ + Al(NCO)2 → Al(NCO)⁻ + NCO (X = NCO, isocyanato)", "ωB97M-V": 2.92, "PBE0-D3(BJ)": 2.96, "r²SCAN-D4": 3.05, "B2GP-PLYP-D3(BJ)": 3.17, "CCSD(T)": 2.94}, {"member": "e⁻ + Al(SH)2 → Al(SH)⁻ + SH (X = SH, sulfanyl)", "ωB97M-V": 1.96, "PBE0-D3(BJ)": 1.99, "r²SCAN-D4": 2.06, "B2GP-PLYP-D3(BJ)": 2.03, "CCSD(T)": 1.93}, {"member": "e⁻ + Al(O2CH)2 → Al(O2CH)⁻ (rearranged) + O2CH (X = O2CH, formato)", "note": "Al(O2CH)⁻ has 1 stretched or broken Al–O bond (3.99 Å). So this value isn't comparable with an intact ion's.", "ωB97M-V": 3.75, "PBE0-D3(BJ)": 3.58, "r²SCAN-D4": 3.64, "B2GP-PLYP-D3(BJ)": 3.92, "CCSD(T)": 3.87}, {"member": "e⁻ + Al(acac)2 → Al(acac)⁻ + acac (X = acac, acetylacetonato)", "ωB97M-V": 4.01, "PBE0-D3(BJ)": 4.04, "r²SCAN-D4": 4.3, "B2GP-PLYP-D3(BJ)": 4.22}], "agreement": {"margin": 0.05, "all methods": {"on_each_member's_sign": {"agree": 11, "disagree": 0}, "on_each_pair's_order": {"agree": 49, "disagree": 2, "too_close_to_tell": 4}}, "PBE0-D3(BJ) against ωB97M-V": {"on_each_member's_sign": {"agree": 11, "disagree": 0}, "on_each_pair's_order": {"agree": 51, "disagree": 1, "too_close_to_tell": 3}, "mean_difference": -0.01, "mean_absolute_difference_as_percent_of_the_mean_size": 3.5, "mean_absolute_difference_in_changes_between_members_as_percent_of_their_mean_size": 9.6}, "r²SCAN-D4 against ωB97M-V": {"on_each_member's_sign": {"agree": 11, "disagree": 0}, "on_each_pair's_order": {"agree": 49, "disagree": 2, "too_close_to_tell": 4}, "mean_difference": 0.0691, "mean_absolute_difference_as_percent_of_the_mean_size": 7.0, "mean_absolute_difference_in_changes_between_members_as_percent_of_their_mean_size": 16.8}, "B2GP-PLYP-D3(BJ) against ωB97M-V": {"on_each_member's_sign": {"agree": 11, "disagree": 0}, "on_each_pair's_order": {"agree": 53, "disagree": 0, "too_close_to_tell": 2}, "mean_difference": 0.116, "mean_absolute_difference_as_percent_of_the_mean_size": 5.7, "mean_absolute_difference_in_changes_between_members_as_percent_of_their_mean_size": 8.2}, "CCSD(T) against ωB97M-V": {"on_each_member's_sign": {"agree": 10, "disagree": 0}, "on_each_pair's_order": {"agree": 42, "disagree": 0, "too_close_to_tell": 3}, "mean_difference": -0.018, "mean_absolute_difference_as_percent_of_the_mean_size": 2.4, "mean_absolute_difference_in_changes_between_members_as_percent_of_their_mean_size": 7.1}}}]}